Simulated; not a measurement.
{"formula": "SrZnGa", "space_group": "C2/m", "property": "electric field gradients and quadrupole couplings", "method": {"name": "r²SCAN", "program": "dft", "known_error": "In our tests on 74 crystals, 83 quadrupole couplings of various elements lay typically 10% from the measured ones, and within 25% four times in five, though small ones can be far off."}, "notes": ["The gradients are for atoms at rest. Vzz is the tensor's principal value of largest size. A coupling is the size of eQVzz/h, for the isotope's tabulated quadrupole moment Q (Stone, IAEA, INDC(NDS)-0833, 2021)."], "caution": "Some of these results are doubtful; see the notes after them.", "values": {"sites": {"Sr": {"Vzz_1e21_V_per_m2": 2.96, "asymmetry": 0.06, "isotope": "87Sr", "quadrupole_coupling_size_MHz": 21.8, "highest_NQR_line_MHz": 3.64}, "Zn": {"Vzz_1e21_V_per_m2": 3.9, "asymmetry": 0.29, "isotope": "67Zn", "quadrupole_coupling_size_MHz": 11.5, "highest_NQR_line_MHz": 3.4}, "Ga": {"Vzz_1e21_V_per_m2": 4.71, "asymmetry": 0.18, "Vzz_axis": "at 62° to its shortest bond (to Ga)", "isotope": "69Ga", "quadrupole_coupling_size_MHz": 19.5, "highest_NQR_line_MHz": 9.8}}}, "structure": {"cell": {"a": 10.944, "b": 4.619, "c": 7.742, "beta": 133.83}, "sites": [["Sr", "4i", 0.0428, 0, 0.2985], ["Zn", "4i", 0.3281, 0, 0.2669], ["Ga", "4i", 0.3399, 0, 0.895]], "relaxed_in": "r²SCAN", "starting_structure": "a calculated one from the Alexandria database"}, "ground_state": {"method": "r²SCAN", "program": "dft", "energy_above_hull_meV_per_atom": 7, "magnetic_order": "none"}, "notes_on_the_results": {"notes": ["By Löwdin's projections, Ga's p orbital along the axis of Vzz holds 0.83 electrons, and the two across it 0.92 each on average. These counts move charge from anions to cations, so they compare only between sites with like neighbours, and to about 0.03 electron. In our tests an imbalance of under 0.2 electron followed the gradient poorly.", "At Sr and Zn, a coarser mesh of k-points may change the gradient by up to a quarter, or by 0.04 × 10²¹ V/m² where it is small.", "The remaining notes are on the crystal's structure and ground state.", "The crystal lies 7 meV per atom above another structure of this formula, one from OQMD in space group Imm2."]}, "run_times": {"this_property": ["r²SCAN single point with electric field gradients, 2 runs (6 atoms): 19 s (1,296 k-points) and 29 s (2,916 k-points) on 16 vCPUs (Intel Xeon).", "r²SCAN single point (6 atoms, 672 k-points): 36 s on 4 vCPUs (Intel Xeon).", "Together these used 15 vCPU-minutes."]}}